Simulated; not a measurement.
{"formula": "NbO2F", "space_group": "Amm2", "property": "orbital make-up of the electronic states", "method": {"name": "r²SCAN, with Löwdin's projections of the states", "program": "our DFT code", "known_error": "In our tests on 61 crystals, our DFT code and VASP agreed within 0.05 eV on a centre and 1 point on a share nine times in ten, but another choice of orbitals often changes a share by 10 to 60% of itself, and typically moves a centre by 0.1 eV, or by 0.3 for an early metal's d and 0.7 for a metal's p."}, "notes": ["Our DFT code projects the states on free atoms' orbitals, made orthogonal by Löwdin's method, and our own script averages over energy, so counts and shares are approximate.", "A shell's centre is the mean energy of the middle 80% of its filled states, over all its element's atoms, and its marks are the means around their 10% and 90% points. Its count includes its share of the bonds, so a formally empty shell has one too.", "What a shell has below the lowest energy that is counted, as in the 2s bands of N, O and F, is left out, so its count can be short.", "Energies are from the valence-band top, and states are counted down to −12 eV. A shell may have gaps between its marks, so its centre is a mean and needn't be a level. Weight in a distant band can pull a mark far out, and the centre too.", "The shares of the highest filled and the lowest empty state are means over any states that are degenerate with them. Those within 0.3 eV can differ, since a flatter band nearby can outweigh that state.", "The rest of the states lies in shells that aren't named, such as most elements' outer s, or in no orbital, as between the atoms. Most metals' empty p shells aren't projected on, so their neighbours' counts and shares take in part of that weight.", "The remaining notes are on the crystal's structure and ground state.", "The gap in r²SCAN is typically 20 to 30% too narrow, by our tests."], "values": {"filled_shells": {"Nb 4d": {"electrons_per_atom": 2.4, "centre_eV": -3.85, "lower_mark_eV": -6.2, "upper_mark_eV": -1.4}, "O 2p": {"electrons_per_atom": 4.8, "centre_eV": -2.16, "lower_mark_eV": -4.6, "upper_mark_eV": -0.5}, "F 2p": {"electrons_per_atom": 5.5, "centre_eV": -4.76, "lower_mark_eV": -6.7, "upper_mark_eV": -2.6}}, "shares_within_0.3_eV_of_the_valence_band_top_percent": {"O 2p": 92, "Nb 4d": 5, "F 2p": 2, "the rest": 1}, "shares_within_0.3_eV_of_the_conduction_band_bottom_percent": {"Nb 4d": 95, "O 2p": 3, "F 2p": 1, "the rest": 1}, "shares_of_the_highest_filled_state_percent": {"O 2p": 96, "Nb 4d": 2, "the rest": 1}, "shares_of_the_lowest_empty_state_percent": {"Nb 4d": 99}}, "structure": {"cell": {"a": 3.932, "b": 7.661, "c": 8.027}, "sites": [["Nb", "2a", 0, 0, 0], ["Nb", "2a", 0, 0, 0.4742], ["O", "2a", 0, 0, 0.2242], ["O", "2b", 0.5, 0, 0.4815], ["O", "4d", 0, 0.2449, 0.9686], ["F", "2a", 0, 0, 0.7271], ["F", "2b", 0.5, 0, 0.9612]], "relaxed_in": "r²SCAN", "starting_structure": "a calculated one from the Materials Project"}, "ground_state": {"method": "r²SCAN", "program": "our DFT code", "energy_above_hull_meV_per_atom": 110, "magnetic_order": "none"}, "notes_on_the_results": {"notes": ["The remaining notes are on the crystal's structure and ground state.", "The crystal lies 110 meV per atom above another structure of this formula, one from our own calculations in space group P3_121."]}, "run_times": {"this_property": ["Our DFT code, r²SCAN single point with density of states (8 atoms, 175 k-points, 1,400-point k-mesh for the density of states): 8 s on 16 vCPUs (AMD EPYC)."]}}